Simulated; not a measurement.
{"formula": "Ba3AgRu2O9", "space_group": "P-3m1", "property": "electric field gradients and quadrupole couplings", "method": {"name": "r²SCAN", "program": "dft", "known_error": "In our tests on 74 crystals, none a known magnet or with a U, 83 quadrupole couplings lay typically 10% from the measured ones, but small ones can be far off, and in four salts with nearly degenerate d orbitals Fe's Mössbauer splittings were mostly 1.6 to 3 times too large."}, "notes": ["The gradients are for atoms at rest. Vzz is the tensor's principal value of largest size. A coupling is the size of eQVzz/h, for the isotope's tabulated quadrupole moment Q (Stone, IAEA, INDC(NDS)-0833, 2021). A site's number counts its element's sites in the structure's order.", "The gradients are those of the magnetic state, whose order, uneven filling of the orbitals or slight distortion can give a site a gradient or an asymmetry that the structure's symmetry forbids. Where it makes a site's atoms differ, the largest is given. An NQR line leaves out the hyperfine field of that order, which would split it.", "The remaining notes are on the crystal's structure and ground state.", "Without a U, r²SCAN can turn an insulating oxide or halide with moments into a metal.", "r²SCAN can give a metal moments that are too large, or that the real one lacks, and can choose the wrong order."], "caution": "The crystal's structure or ground state is in some doubt; see the notes after the results.", "values": {"sites": {"Ag": {"Vzz_1e21_V_per_m2": -2.97, "asymmetry": 0.0}, "Ba1": {"Vzz_1e21_V_per_m2": -0.91, "asymmetry": 0.0, "isotope": "137Ba", "quadrupole_coupling_size_MHz": 5.21, "highest_NQR_line_MHz": 2.61}, "Ba2": {"Vzz_1e21_V_per_m2": 3.1, "asymmetry": 0.0, "isotope": "137Ba", "quadrupole_coupling_size_MHz": 17.7, "highest_NQR_line_MHz": 8.84}, "Ru": {"Vzz_1e21_V_per_m2": 1.02, "asymmetry": 0.0, "isotope": "101Ru", "quadrupole_coupling_size_MHz": 11.3, "highest_NQR_line_MHz": 3.39}, "O1": {"Vzz_1e21_V_per_m2": 8.61, "asymmetry": 0.08, "Vzz_axis": "towards a neighbouring Ru", "isotope": "17O", "quadrupole_coupling_size_MHz": 5.33, "highest_NQR_line_MHz": 1.6}, "O2": {"Vzz_1e21_V_per_m2": 9.25, "asymmetry": 0.06, "Vzz_axis": "towards a neighbouring Ru", "isotope": "17O", "quadrupole_coupling_size_MHz": 5.73, "highest_NQR_line_MHz": 1.72}}}, "structure": {"cell": {"a": 5.784, "c": 7.256}, "sites": [["Ag", "1a", 0, 0, 0], ["Ba", "1b", 0, 0, 0.5], ["Ba", "2d", "1/3", "2/3", 0.1732], ["Ru", "2d", "1/3", "2/3", 0.6647], ["O", "3f", 0.5, 0, 0.5], ["O", "6i", 0.1772, 0.8228, 0.8047]], "relaxed_in": "r²SCAN", "starting_structure": "a calculated one from the Alexandria database"}, "ground_state": {"method": "r²SCAN", "program": "dft", "energy_above_hull_meV_per_atom": 6, "magnetic_order": "antiferromagnetic"}, "notes_on_the_results": {"notes": ["By Löwdin's projections, O1's p orbital along the axis of Vzz holds 1.53 electrons, and the two across it 1.71 each on average; O2's p orbital along the axis of Vzz holds 1.48 electrons, and the two across it 1.69 each on average. These counts move charge from anions to cations, so they compare only between sites with like neighbours, and to about 0.03 electron. In our tests such counts followed large changes of a gradient, but not always those of about 10%.", "At Ag, Ba1, Ba2 and Ru, a coarser mesh of k-points may change the gradient by up to a quarter, or by 0.04 × 10²¹ V/m² where it is small.", "The remaining notes are on the crystal's structure and ground state.", "The ground state's Fermi level lies about 0.2 eV below a gap of about 1.0 eV, with 2 holes between them for every 30 atoms.", "The ground state leaves out spin–orbit coupling, which is strong on Ru, and can change or remove the moments, and with them the order and any gap."]}, "run_times": {"this_property": ["r²SCAN single point with electric field gradients, 2 runs (30 atoms, spin-polarised): 25 s (144 k-points) and 26 s (243 k-points) on 16 vCPUs (AMD EPYC).", "r²SCAN single point (30 atoms, 243 k-points, spin-polarised): 35 s on 16 vCPUs (AMD EPYC).", "Together these used 23 vCPU-minutes."]}}